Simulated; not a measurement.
{"property": "XPS core-level shifts at a defect", "host": "hexagonal La₂O₃", "formula": "La2O3", "space_group": "P-3m1", "defect": "Ge on a site of La next to a vacancy of O", "symbol": "Ge_La–v_O(-1)", "charge": -1, "series": ["Core-level shifts of Ge in hexagonal La₂O₃", "Core-level shifts of the host's atoms around a guest on a site of La next to a vacancy of O in hexagonal La₂O₃"], "method": "Every value is calculated by DFT, and not measured, in the plane-wave PAW program VASP 6.6.1. The cell has 120 sites, on a lattice from r²SCAN in our DFT code, with one mean-value k-point, a cutoff of 410 eV, a finer grid for the density than usual and the PAW files Ge_d_GW, La and O. The start is the lowest state of this charge in an earlier search of many sites, shapes and spins, in r²SCAN and HSE06. Its relaxation is in the meta-GGA r²SCAN, as a closed shell. That state's bonds, charges and core levels are used to choose at most three atoms, within 5.5 Å of the defect. On that structure, r²SCAN, the screened hybrid HSE06 and the GGA PBEsol give each one's binding energy as the difference of two total energies (ΔSCF), without and with a whole core hole. Its electron leaves the cell, the valence electrons relax, and the atoms and the other core electrons are held. The hole has no spin, and there is no spin–orbit coupling. Such an energy holds a constant of the PAW file, so only its shift is given, from a reference in the same supercell. Our own code aligns each cell with the perfect one by its far atoms' core levels, and takes out the potential of a charged defect's images, as Kumagai and Oba's point charges (Phys. Rev. B 89, 195205) in the crystal's calculated static permittivity. Bader charges are from critic2, with the smooth valence density summed in the whole density's basins, so they can differ from all-electron ones. The warm-ups start from neutral atoms' density, which in a charged cell draws a harmless warning from VASP's mixer (BRMIX).", "definitions": "A positive shift is to a higher binding energy. It's that between two peaks of one sample, with one Fermi level, in the limit of few defects. A defect that moves the Fermi level also moves all the peaks together, which isn't counted. A charged defect's own potential is counted, with no screening by free carriers or by a nearby defect of the other sign. The initial-state part is from the Kohn–Sham core level in the ground state, and the screening part is the rest, which is negative where the electrons screen the hole better than at the reference. The final state is the one that an SCF with a closed shell reached, and there are no satellites, widths or intensities. Few atoms lie beside a dilute defect, so a shift doesn't show that its peak could be seen. A small v is a vacancy.", "lab_check": "This method missed its lab check, whose mark was a mean miss of 25%. On 36 shifts of a host's atom with one or two known bonds changed, r²SCAN's mean miss was 0.63 eV, or 56% of the measured shifts' mean size (59% in HSE06 and 52% in PBEsol). Of the 34 that were measured at 0.3 eV or more, it gave 33 the right sign and 1 almost no shift, but it gave the smaller shift of Si–H in silicon the wrong sign. All are lines of O, C, Si, Ge or As, so no metal's line was checked, and none was measured at a lone defect in a bulk crystal. They are of the same bond at a surface, at an interface or in a film, where its strain, screening and charge differ. Our shift was too large in 13 of the 14 where our defect was charged (mostly O–H), and too small in 15 of the 22 where it was neutral. On 6 shifts between two forms of a guest, mostly in heavily doped or implanted samples, r²SCAN's mean miss was 2.55 eV (89%), with every sign right. Most of that miss is from two shifts in SiO₂ between forms of opposite charge, which it made about 2.5 times too large.", "known_error": "In our tests in r²SCAN, a cell about twice as large moved 35 shifts at 16 charged defects by a mean 0.02 eV (1.5% of their mean size) and at most 0.08, and 12 shifts at 6 neutral ones by a mean 0.04 eV (6%) and at most 0.15, at a deep defect in silicon. A cutoff of 600 eV with harder PAW files for the light elements moved 20 shifts by a mean 0.01 eV (0.7%). Like atoms' core levels in the perfect cells differ by up to 0.04 eV, and mostly by under 0.01, so a shift of under 0.1 eV means little. Searching 61 defects again, with three times the random moves, found a lower state at 7 of their 183 stable charges (4%).", "lines": [{"line": "Ge 2p", "atom": "Ge1", "which": "the defect's own Ge", "neighbours_in_r²SCAN": "2 O at 1.98 to 2.08 Å", "Bader_charge_in_r²SCAN_e": 0.16, "against": "the line of Ge_La(+1) in the same crystal", "shift_eV": {"r²SCAN": -2.53, "HSE06": -2.58, "PBEsol": -2.24}, "agreement_between_methods": "The three methods agree on the sign. They span 0.34 eV, or 14% of their mean size.", "parts_in_r²SCAN_eV": {"initial_state": -1.67, "screening": -0.86}, "alignment_and_images_included_in_r²SCAN_eV": -0.22, "reference_sites_in_r²SCAN": [{"neighbours": "4 O at 1.77 to 1.82 Å", "Bader_charge_e": 2.36}], "shift_in_r²SCAN_in_a_cell_of_240_sites_eV": -2.58}, {"line": "O 1s", "atom": "O3", "which": "the O whose bonds the defect changes most, or one of several such, which is on or near a site of its own, 2.1 Å from the nearest part of the defect", "neighbours_in_r²SCAN": "1 Ge at 2.08 Å and 5 La at 2.60 to 2.92 Å", "Bader_charge_in_r²SCAN_e": -1.39, "against": "the line of O on the same kind of site in the perfect crystal", "shift_eV": {"r²SCAN": 0.46, "HSE06": 0.44, "PBEsol": 0.47}, "shift_from_the_mean_line_of_all_its_sites_eV": {"r²SCAN": 0.2, "HSE06": 0.17, "PBEsol": 0.21}, "agreement_between_methods": "The three methods agree on the sign. They span 0.03 eV, or 7% of their mean size.", "parts_in_r²SCAN_eV": {"initial_state": 0.54, "screening": -0.08}, "alignment_and_images_included_in_r²SCAN_eV": -0.26, "reference_sites_in_r²SCAN": [{"is_this_atom's": true, "share": 0.33, "neighbours": "6 La at 2.73 Å", "Bader_charge_e": -1.44, "shift_from_the_mean_eV": -0.27}, {"share": 0.67, "neighbours": "4 La at 2.37 to 2.45 Å", "Bader_charge_e": -1.37, "shift_from_the_mean_eV": 0.13}], "shift_in_r²SCAN_in_a_cell_of_240_sites_eV": 0.46}, {"line": "O 1s", "atom": "O11", "which": "of the O at and around the defect, the one with the largest negative initial-state shift, which is on or near a site of its own, 3.3 Å from the nearest part of the defect", "neighbours_in_r²SCAN": "3 La at 2.29 to 2.33 Å", "Bader_charge_in_r²SCAN_e": -1.34, "against": "the line of O on the same kind of site in the perfect crystal", "shift_eV": {"r²SCAN": -0.58, "HSE06": -0.63, "PBEsol": -0.56}, "shift_from_the_mean_line_of_all_its_sites_eV": {"r²SCAN": -0.45, "HSE06": -0.5, "PBEsol": -0.43}, "agreement_between_methods": "The three methods agree on the sign. They span 0.07 eV, or 12% of their mean size.", "parts_in_r²SCAN_eV": {"initial_state": -0.47, "screening": -0.11}, "alignment_and_images_included_in_r²SCAN_eV": -0.25, "reference_sites_in_r²SCAN": [{"share": 0.33, "neighbours": "6 La at 2.73 Å", "Bader_charge_e": -1.44, "shift_from_the_mean_eV": -0.27}, {"is_this_atom's": true, "share": 0.67, "neighbours": "4 La at 2.37 to 2.45 Å", "Bader_charge_e": -1.37, "shift_from_the_mean_eV": 0.13}], "shift_in_r²SCAN_in_a_cell_of_240_sites_eV": -0.59}], "structure_in_r²SCAN": {"shape": "One Ge lies 0.82 Å from a 7-fold site of La, with 2 O at 1.98 to 2.08 Å. A 4-fold site of O is empty, 2.19 Å from the Ge. Of the host's other atoms, these have drawn together: La–O from 3.68 to 2.63 Å. The empty site of O is of kind 2 of 2, which has 4 La at 2.37 to 2.45 Å in the perfect crystal.", "largest_force_eV_per_Å": 0.03, "triplet_above_the_closed_shell_at_this_structure_and_k_point_eV": 1.18, "nearest_and_most_shifted_atoms": {"columns": "atom, x, y and z (Å from the defect's middle), Bader charge (e), and initial-state shift (eV; Ge 2p, La 3d and O 1s) from its own site in the perfect crystal, or for one of the defect's own atoms from its reference", "rows": ["Ge1 0.974 0.182 -0.467 +0.16 -1.67", "O2 2.721 -0.170 0.394 -1.36 +0.40", "O3 1.001 -1.556 -1.613 -1.39 +0.54", "La4 -2.957 1.019 -0.282 +2.05 -0.03", "La5 -0.942 -2.575 -0.214 +1.99 -0.12", "La6 -0.958 -0.237 3.061 +2.01 -0.01", "O7 -2.768 0.872 2.104 -1.39 +0.03", "O8 -1.001 -2.408 2.176 -1.39 +0.01", "O9 -2.731 -1.222 -1.547 -1.45 +0.06", "O10 -1.326 2.192 -1.799 -1.41 -0.34", "O11 0.998 3.331 0.558 -1.34 -0.47", "La12 2.955 -0.145 -3.154 +2.06 +0.00", "La13 2.941 -2.549 -0.184 +2.08 -0.13", "La14 -0.994 -0.125 -3.201 +2.08 -0.02", "O15 3.319 2.308 -1.801 -1.41 -0.41", "O16 0.995 0.911 -3.918 -1.37 -0.13", "O17 0.997 0.971 3.223 -1.37 -0.38", "La18 2.957 4.290 -0.172 +2.08 -0.24", "La19 -2.943 3.241 -3.235 +2.08 -0.40"]}, "references": {"Ge_La(+1)": "One Ge lies 0.79 Å from a 7-fold site of La, with 4 O at 1.77 to 1.82 Å."}, "primitive_cell_Å": ["3.9352 0.0000 0.0000", "-1.9676 3.4080 0.0000", "0.0000 0.0000 6.1270"], "supercell_matrix": [[2, 4, 0], [2, -2, 0], [-1, -2, -2]], "nearest_image_Å": 13.6}, "run_times": ["r²SCAN relaxation in VASP, with core levels and a triplet's single point, 2 runs (119 to 120 atoms): 2,417 to 2,466 s each on 16 vCPUs (AMD EPYC, Intel Xeon).", "r²SCAN relaxation of the perfect cell in VASP, with core levels (120 atoms): 924 s on 16 vCPUs (AMD EPYC).", "r²SCAN single point in VASP, for Bader charges, with no result: 3,294 s on 16 vCPUs (AMD EPYC).", "r²SCAN single point in VASP, and its Bader charges in critic2 (120 atoms): 334 s on 32 vCPUs (AMD EPYC).", "r²SCAN single point in VASP, and its Bader charges in critic2, 2 runs (119 to 120 atoms): 683 to 813 s each on 16 vCPUs (AMD EPYC).", "r²SCAN single points without a core hole and with each, in VASP, from a semilocal warm-up, 3 runs (119 to 120 atoms): 2,161 to 2,511 s each on 16 vCPUs (AMD EPYC).", "HSE06 single point without a core hole, in VASP, from a semilocal warm-up, 3 runs (119 to 120 atoms): 1,653 to 1,974 s each on 16 vCPUs (AMD EPYC, Intel Xeon).", "HSE06 single point with a core hole, in VASP, from a semilocal warm-up, 6 runs (119 to 120 atoms): 1,311 to 1,884 s each on 16 vCPUs (AMD EPYC, Intel Xeon).", "PBEsol single points without a core hole and with each, in VASP, from a semilocal warm-up, 3 runs (119 to 120 atoms): 292 to 1,022 s each on 16 vCPUs (AMD EPYC).", "PBEsol single point without a core hole, in VASP, from a semilocal warm-up (120 atoms): 240 s on 16 vCPUs (AMD EPYC).", "r²SCAN relaxation in VASP, with core levels and a triplet's single point, 2 runs (239 to 240 atoms): 17,065 to 21,787 s each on 32 vCPUs (AMD EPYC).", "r²SCAN relaxation of the perfect cell in VASP, with core levels (240 atoms): 3,588 s on 32 vCPUs (AMD EPYC).", "r²SCAN single points without a core hole and with each, in VASP, from a semilocal warm-up, 3 runs (239 to 240 atoms): 2,693 to 5,109 s each on 32 vCPUs (AMD EPYC)."]}